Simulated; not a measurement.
{"material": "Cmcm Y₃Ge₄(001) on Pm-3m MgPd(110)", "family": "joints between two conductors", "design": {"substrate": "MgPd", "film": "Y3Ge4", "fit": 1}, "method": "One abrupt interface between two stoichiometric slabs in vacuum, at 0 K, with the film strained to the substrate. Indices are on the axes of each space group's standard setting. Each crystal was relaxed beforehand in r²SCAN+rVV10 in VASP. The learned potential PET-MAD ranked its faces and endings, and with D3 chose the arrangement, and but for magnetic metals and some other magnets set the film's thinning and inner displacements and each slab's far face, which DFT holds as they are. r²SCAN+rVV10 in our DFT code (PAW, 480 eV, dipole correction) relaxed up to 6 Å on each side of the interface, and the same atoms of each slab alone, for up to three pairs of endings. The values are those of the pair with the highest work of separation less the cost of its two cuts, which is the potential's less what the bare slabs gain in DFT.", "check_against_measurements": {"summary": "The works were compared with published values for 30 pairs. The 6 pairs of solid elements, whose values rest on estimated surface energies, were 0.27 J/m² off (root mean square), but the 24 of a metal on a carbide, nitride or boride, mostly measured as liquid drops and then raised by 28% (the median by which the solid metals' calculated surface energies exceed their liquids' measured surface tensions), were 1.3 J/m² too high on average, and their differences hardly beat predicting none (1.15 against 1.26 J/m²). The work functions of 41 faces, nearly all of elements, were 0.31 eV off, and 0.11 eV too low on average. Works between other compounds, and the distance, are unchecked. About a fifth of the library was added after this comparison: most of its magnets, ordered alloys and semimetals, every crystal of over 24 atoms, and those with Pr, Nd or a noble gas.", "properties": {"work of separation": {"bar": "missed, with an error in a change of 1.18 J/m², against a bar of 0.45 and 1.44 for predicting no change", "least_change_taken_as_resolved": "1.45 J/m²"}, "contact potential": {"bar": "missed, with an error in a change of 0.41 eV, against a bar of 0.30 and 0.82 for predicting no change", "least_change_taken_as_resolved": "0.45 eV"}}}, "warnings": ["Nothing tests how far the two crystals would react in time, or whether this interface could be grown. Other faces, endings or oxygen contents can give very different values."], "substrate": {"formula": "MgPd", "space_group": "Pm-3m", "lattice_lengths_A": [3.142, 3.142, 3.142], "face": "(110)", "cells_in_the_ending": 1, "outer_planes_before_relaxing": "MgPd, MgPd at 2.2 Å", "on_the_relaxed_bare_face": "each element's outermost atom lies at a depth of 0.0 Å for Mg and 0.3 Å for Pd", "bare_work_function_eV": 4.2}, "film": {"formula": "Y3Ge4", "space_group": "Cmcm", "lattice_lengths_A": [4.066, 10.633, 14.208], "face": "(001)", "cells_in_the_ending": 1, "outer_planes_before_relaxing": "YGe, Ge at 1.5 Å, YGe at 3.0 Å", "on_the_relaxed_bare_face": "each element's outermost atom lies at a depth of 0.0 Å for Ge and 0.5 Å for Y", "note": "The lattice lengths are the unstrained crystal's, and the bare levels the strained film's.", "bare_work_function_eV": 3.98}, "fit": "4 cells of Y₃Ge₄(001) on 6 of MgPd(110), with [1-10] along [1-11], in 83.8 Å² and 128 atoms; the film is strained by +1.4% and −4.4% in the plane and +1.4% along its normal", "values": {"work_of_separation_J_per_m2": 2.03, "shortest_distance_across_A": 2.53, "contact_potential_eV": -0.22}, "standard_errors": {"work_of_separation_J_per_m2": 0.09, "contact_potential_eV": 0.55, "shortest_distance_across_A": 0.05}, "definitions": {"work_of_separation_J_per_m2": "The energy to part the interface into two relaxed slabs, with the film still strained.", "shortest_distance_across_A": "The shortest distance between an atom of the substrate and one of the film.", "contact_potential_eV": "The film's work function less the substrate's, on the bare faces that join.", "standard_errors": "Rough allowances for tied endings, a field in a slab, charge in r²SCAN's bands or a semimetal's gap on the k-mesh. They aren't statistical, and leave out the method's own error."}, "search": ["the learned potential PET-MAD, with D3's dispersion, relaxed 30 placings of 3 pairs of endings, and has a work of separation of 2.13 J/m² for this one", "MgPd ends, before relaxing and in one cell of its face, in MgPd, MgPd at 2.2 Å", "Y₃Ge₄ ends, before relaxing and in one cell of its face, in YGe, Ge at 1.5 Å, YGe at 3.0 Å"], "other_endings": ["in the same DFT with Y₃Ge₄ ending in YGe, YGe at 2.2 Å, which ranks 0.11 J/m² behind: contact potential −1.31 eV and work of separation 1.85 J/m², with a bare work function of 2.89 eV for Y₃Ge₄ and Ge–Pd nearest across (its joined cell's furthest atom, of Pd, moved 1.45 Å; less sure, for a rearranged joined cell)", "in the same DFT with Y₃Ge₄ ending in Ge, YGe at 1.5 Å, which ranks 0.14 J/m² behind: contact potential +0.19 eV and work of separation 1.82 J/m², with a bare work function of 4.39 eV for Y₃Ge₄ and Ge–Pd nearest across (its joined cell's furthest atom, of Ge, moved 0.53 Å)", "another pair of endings ties with the first, in this ranking or in the potential's alone, so its values could have come first"], "bonding": "shortest distance across 2.53 Å (Ge–Pd, the film's atom first); contacts within 1.17 times their covalent radii and 0.7 Å of both atoms' shortest: Ge–Pd 8.4 per nm² at 2.53–2.82 Å, Ge–Mg 7.2 per nm² at 2.69–2.89 Å, Y–Pd 6.0 per nm² at 2.80–3.14 Å, Y–Mg 4.8 per nm² at 3.07–3.32 Å", "structure": {"cell_A": [[3.142, 4.444, 0.0], [-12.569, 8.887, 0.0], [0.0, 0.0, 40.32]], "symbols": "Mg Pd Mg Pd Mg Pd Mg Pd Mg Pd Mg Pd Mg Pd Mg Pd Mg Pd Mg Pd Mg Pd Mg Pd Mg Pd Mg Pd Mg Pd Mg Pd Mg Pd Mg Pd Mg Pd Mg Pd Mg Pd Mg Pd Mg Pd Mg Pd Mg Pd Mg Pd Mg Pd Mg Pd Mg Pd Mg Pd Mg Pd Mg Pd Mg Pd Mg Pd Mg Pd Mg Pd Y Ge Ge Y Ge Y Ge Y Ge Ge Y Ge Y Ge Y Ge Ge Y Ge Y Ge Y Ge Ge Y Ge Y Ge Y Ge Ge Y Ge Y Ge Y Ge Ge Y Ge Y Ge Y Ge Ge Y Ge Y Ge Y Ge Ge Y Ge Y Ge", "substrate_atoms": 72, "positions_from_the_learned_potential_A": [[-9.43, 11.11, 7.19], [-7.86, 8.89, 7.41], [-9.43, 8.89, 9.51], [-7.86, 11.11, 9.48], [-9.43, 11.11, 11.7], [-7.86, 8.89, 11.7], [-9.43, 8.87, 13.9], [-7.84, 11.09, 13.93], [-9.46, 11.06, 16.06], [-7.85, 8.87, 16.08], [-9.39, 9.07, 18.27], [-7.37, 11.12, 19.08], [-6.28, 6.67, 7.19], [-4.71, 4.44, 7.41], [-3.14, 8.89, 9.51], [-4.71, 6.66, 9.48], [-6.28, 6.67, 11.7], [-4.71, 4.44, 11.7], [-6.24, 4.46, 13.89], [-4.68, 6.69, 13.9], [-6.29, 6.68, 16.08], [-4.65, 4.49, 16.11], [-6.29, 4.57, 18.32], [-4.64, 6.67, 18.15], [-9.43, 6.67, 7.19], [-4.71, 8.89, 7.41], [-6.28, 8.89, 9.51], [-7.86, 6.66, 9.48], [-6.28, 11.11, 11.7], [-4.71, 8.89, 11.7], [-6.28, 8.89, 13.89], [-7.87, 6.66, 13.9], [-6.32, 11.12, 16.24], [-4.67, 8.9, 16.04], [-6.17, 8.88, 18.21], [-7.76, 6.81, 18.4], [-3.14, 6.67, 7.19], [-1.57, 4.44, 7.41], [-3.14, 4.44, 9.51], [-1.57, 6.66, 9.48], [-3.14, 6.67, 11.7], [-1.57, 4.44, 11.7], [-3.14, 4.45, 13.9], [-1.55, 6.67, 13.9], [-3.06, 6.71, 16.1], [-1.61, 4.46, 16.13], [-2.99, 4.44, 18.57], [-1.59, 6.78, 18.4], [-0.0, 2.22, 7.19], [-11.0, 8.89, 7.41], [-9.43, 13.33, 9.51], [-11.0, 11.11, 9.48], [0.0, 2.22, 11.7], [-11.0, 8.89, 11.7], [-9.43, 13.32, 13.88], [1.55, 2.22, 13.88], [-0.05, 2.18, 16.1], [-11.02, 8.87, 16.08], [-9.47, 12.99, 18.19], [1.32, 2.03, 18.4], [-3.14, 2.22, 7.19], [1.57, 4.44, 7.41], [0.0, 4.44, 9.51], [-1.57, 2.22, 9.48], [-3.14, 2.22, 11.7], [1.57, 4.44, 11.7], [-0.03, 4.44, 13.91], [-1.6, 2.21, 13.91], [-3.14, 2.23, 16.19], [1.54, 4.39, 16.06], [-0.0, 4.38, 18.22], [-1.55, 2.01, 18.39], [-2.56, 4.68, 33.11], [-1.93, 7.59, 33.13], [-4.7, 4.58, 31.09], [-0.11, 6.36, 30.86], [1.45, 4.1, 29.51], [-4.85, 4.08, 28.11], [-0.25, 5.86, 27.9], [-2.4, 5.71, 25.88], [-3.02, 2.96, 25.88], [-0.33, 5.83, 23.9], [-4.84, 4.09, 23.59], [1.48, 4.33, 22.7], [-0.16, 6.09, 20.92], [-4.88, 4.1, 20.57], [-6.48, 5.79, 33.11], [-5.86, 8.7, 33.13], [-5.48, 10.14, 31.09], [-4.04, 7.47, 30.86], [-2.48, 5.21, 29.51], [-5.63, 9.63, 28.11], [-4.18, 6.97, 27.9], [-6.33, 6.82, 25.88], [-3.81, 8.51, 25.88], [-4.12, 6.97, 23.9], [-5.63, 9.62, 23.59], [-2.64, 4.6, 21.62], [-4.18, 7.08, 20.88], [-5.32, 10.02, 20.53], [-7.27, 11.35, 33.11], [-9.79, 9.81, 33.13], [-9.41, 11.25, 31.09], [-7.96, 8.58, 30.86], [-6.41, 6.32, 29.51], [-9.56, 10.74, 28.11], [-8.11, 8.08, 27.9], [-10.25, 7.93, 25.88], [-7.73, 9.62, 25.88], [-8.2, 8.08, 23.9], [-9.51, 10.78, 23.56], [-6.38, 6.61, 22.75], [-7.91, 8.48, 20.99], [-9.54, 11.07, 20.39], [1.37, 3.57, 33.11], [-1.15, 2.03, 33.13], [-0.77, 3.47, 31.09], [-11.89, 9.7, 30.86], [-10.33, 7.43, 29.51], [-0.92, 2.97, 28.11], [-12.04, 9.2, 27.9], [1.53, 4.6, 25.88], [0.91, 1.85, 25.88], [-11.97, 9.21, 23.91], [-0.96, 2.94, 23.58], [-7.22, 11.48, 21.73], [-11.92, 9.51, 21.01], [-0.75, 3.19, 20.51]], "relaxed_positions_A": [[-9.43, 11.11, 7.19], [-7.86, 8.89, 7.41], [-9.43, 8.89, 9.51], [-7.86, 11.11, 9.48], [-9.43, 11.11, 11.7], [-7.86, 8.89, 11.7], [-9.43, 8.88, 13.92], [-7.85, 11.1, 13.94], [-9.46, 11.07, 16.1], [-7.84, 8.9, 16.11], [-9.38, 9.08, 18.3], [-7.34, 11.16, 19.14], [-6.28, 6.67, 7.19], [-4.71, 4.44, 7.41], [-3.14, 8.89, 9.51], [-4.71, 6.66, 9.48], [-6.28, 6.67, 11.7], [-4.71, 4.44, 11.7], [-6.24, 4.48, 13.91], [-4.68, 6.71, 13.9], [-6.28, 6.71, 16.09], [-4.65, 4.52, 16.15], [-6.23, 4.61, 18.39], [-4.62, 6.75, 18.16], [-9.43, 6.67, 7.19], [-4.71, 8.89, 7.41], [-6.28, 8.89, 9.51], [-7.86, 6.66, 9.48], [-6.28, 11.11, 11.7], [-4.71, 8.89, 11.7], [-6.27, 8.91, 13.92], [-7.86, 6.67, 13.91], [-6.31, 11.15, 16.27], [-4.65, 8.94, 16.08], [-6.16, 8.92, 18.26], [-7.73, 6.84, 18.44], [-3.14, 6.67, 7.19], [-1.57, 4.44, 7.41], [-3.14, 4.44, 9.51], [-1.57, 6.66, 9.48], [-3.14, 6.67, 11.7], [-1.57, 4.44, 11.7], [-3.14, 4.46, 13.92], [-1.54, 6.68, 13.9], [-3.05, 6.73, 16.11], [-1.62, 4.47, 16.16], [-3.04, 4.45, 18.62], [-1.6, 6.76, 18.43], [-0.0, 2.22, 7.19], [-11.0, 8.89, 7.41], [-9.43, 13.33, 9.51], [-11.0, 11.11, 9.48], [0.0, 2.22, 11.7], [-11.0, 8.89, 11.7], [-9.44, 13.32, 13.9], [1.55, 2.22, 13.9], [-0.06, 2.18, 16.12], [-11.03, 8.88, 16.12], [-9.48, 12.98, 18.24], [1.29, 2.03, 18.44], [-3.14, 2.22, 7.19], [1.57, 4.44, 7.41], [0.0, 4.44, 9.51], [-1.57, 2.22, 9.48], [-3.14, 2.22, 11.7], [1.57, 4.44, 11.7], [-0.03, 4.44, 13.92], [-1.6, 2.22, 13.92], [-3.16, 2.24, 16.21], [1.53, 4.4, 16.1], [-0.03, 4.38, 18.27], [-1.58, 2.01, 18.41], [-2.57, 4.61, 33.17], [-1.95, 7.51, 33.2], [-4.72, 4.51, 31.15], [-0.13, 6.29, 30.92], [1.43, 4.03, 29.57], [-4.87, 4.01, 28.18], [-0.27, 5.79, 27.96], [-2.42, 5.63, 25.95], [-3.04, 2.88, 25.94], [-0.34, 5.79, 23.97], [-4.86, 4.03, 23.65], [1.5, 4.31, 22.78], [-0.18, 6.07, 21.0], [-4.91, 4.04, 20.66], [-6.5, 5.72, 33.17], [-5.88, 8.62, 33.2], [-5.5, 10.06, 31.15], [-4.05, 7.4, 30.92], [-2.5, 5.14, 29.57], [-5.65, 9.56, 28.18], [-4.2, 6.9, 27.96], [-6.35, 6.74, 25.95], [-3.82, 8.44, 25.94], [-4.12, 6.92, 23.95], [-5.64, 9.54, 23.66], [-2.65, 4.56, 21.68], [-4.2, 7.03, 20.91], [-5.26, 10.06, 20.6], [-7.29, 11.28, 33.17], [-9.8, 9.74, 33.2], [-9.43, 11.18, 31.15], [-7.98, 8.51, 30.92], [-6.42, 6.25, 29.57], [-9.58, 10.67, 28.18], [-8.13, 8.01, 27.96], [-10.27, 7.85, 25.95], [-7.75, 9.55, 25.94], [-8.24, 8.03, 23.96], [-9.52, 10.74, 23.61], [-6.39, 6.56, 22.8], [-7.9, 8.5, 21.05], [-9.54, 11.05, 20.39], [1.35, 3.5, 33.17], [-1.16, 1.96, 33.2], [-0.79, 3.4, 31.15], [-11.91, 9.62, 30.92], [-10.35, 7.36, 29.57], [-0.94, 2.9, 28.18], [-12.06, 9.12, 27.96], [1.51, 4.52, 25.95], [0.89, 1.77, 25.94], [-11.96, 9.17, 23.96], [-0.94, 2.89, 23.63], [-7.22, 11.44, 21.77], [-11.9, 9.49, 21.07], [-0.78, 3.15, 20.55]], "largest_force_eV_per_A": 0.021}, "run_times": ["structure search with the learned potential PET-MAD and D3 (128 atoms): 174 s on 16 vCPUs (AMD EPYC).", "r²SCAN+rVV10 relaxation of a slab in our DFT code, 7 runs (56 to 128 atoms): 72 to 398 s each on 16 vCPUs (AMD EPYC).", "r²SCAN+rVV10 single point of a slab in our DFT code, 7 runs (56 to 128 atoms): 48 to 278 s each on 16 vCPUs (AMD EPYC, Intel Xeon)."]}